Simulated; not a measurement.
{"kind": "a ferroelectric domain wall's energy and its barrier to moving", "material": "InN", "phase": "wurtzite (P6₃mc), whose non-polar parent has flat hexagonal layers. That phase is assumed, and needn't be the stable one, nor switch in practice", "condition": "a bulk crystal strained across its polar axis, by +4% in both directions, with c relaxed, as in a film", "wall": "180° wall on (10-10), the zigzag inversion boundary IDB*", "method": "Plane-wave PAW DFT at 0 K, with no applied field and no zero-point energy, in our DFT code, whose builds are named with the runs below. The main method is r²SCAN+rVV10, on whose forces the structures were relaxed. The periodic cell has 36 sites and two walls, and is 29 Å long. Its first two vectors are the single domain's, and its third was free, under that domain's own stress, so that the energies are enthalpies. The two domains were joined at a plane and relaxed, from 3 starts. The learned potential PET-MAD then relaxed 15 shaken or shifted copies of one wall, and found no other low form that passed our tests. The step is a climbing elastic band of 7 images, on which one wall moves by 3.19 Å to its next like place, everywhere at once. PET-MAD relaxed 4 starting paths, and DFT 1 of them, with steps that the potential proposed. All that was done again in r²SCAN and PBEsol, each from its own relaxed crystal. The values in LDA and HSE06 are single points on the main method's structures, stretched to each one's own lattice, which tend to agree better than separate relaxations would. Our DFT code's energies are on a 3×5×1 k-mesh through Γ, where the relaxations had it shifted, at a cutoff of 540 eV (510 in HSE06). Its search for lower electronic states was on for each of those points. They began as closed shells, and all of the main method's were also tested with spin. A real wall moves far more easily, by small nuclei and with the help of heat.", "numerical_checks": "In a few early wurtzites and PbTiO₃, VASP's wall energies and barriers on the same structures lay within 3% of these. In 19 walls a search three times as wide changed no energy by over 0.1%, and lowered no barrier by over 3.4 mJ/m² (7%). In short cells of 17 wurtzites and PbTiO₃ the RPA's wall energies lay 3 to 14% over r²SCAN's, and its barriers within 9%. In AgI, CuI and CuBr its energies were 25 to 290% higher, and its barriers up to 41%. In nine fluorites its energies lay within 3%, but for the Pbca wall's, which were about 10 mJ/m² (35 to 71%) lower, and its barriers were up to 54% higher. In longer cells GaN's values moved by under 1%, and the energy and barrier of PbTiO₃'s 90° wall by 1.5 and 11%.", "series": ["The 180° wall on (10-10), the zigzag inversion boundary IDB*, in bulk InN that is strained across its polar axis, changing the biaxial strain"], "lab_check": "No measured barrier or binding energy was found, nor any directly measured wall energy, so those are unchecked. The main method met five of six marks on walls' structure and gap, which were set beforehand. At GaN's (10-10) wall one domain's Ga layers lie 7.5 pm along c from the other's N layers, against a measured 8 ± 1 (7% less), and the wall expands by 4.7 pm, against 0 ± 4, which is the miss (1.7% of the planes' spacing; Labat et al., doi:10.1021/acsnano.5b03857). That plane is lower than (11-20), as is seen. The gap there is unchanged within 0.4%, where luminescence suggests a fall of 0.55% (arXiv:1607.04036). That met its mark only barely, so small changes of a gap shouldn't be trusted. In GaN with 31% Sc, the steps between facing columns are 2% larger for the metals, and 15% smaller for N, than those imaged in a film that its authors modelled at that share (arXiv:2312.08645).", "doubts": ["Some of these results are doubtful; see the notes after them."], "wall_energy_mJ_per_m2": {"r²SCAN+rVV10": 171.9, "r²SCAN": 160.8, "PBEsol": 157.2, "LDA": 172.8, "HSE06": 157.7}, "barrier_to_one_step_mJ_per_m2": {"r²SCAN+rVV10": 210.6, "r²SCAN": 216.5, "PBEsol": 213.3, "LDA": 224.6, "HSE06": 227.0}, "agreement": "The methods agree on the sign of the wall's energy, and span 9% of the largest value. The methods agree on the sign of the barrier, and span 7% of the largest value.", "frame": "The wall lies in the xy plane, with the domain A above it and B below, and a step moves it upwards, so that B grows. From the non-polar parent, A's cations are shifted against its anions towards +x, and B's towards −x, and at a 90° wall both towards +z as well. A row is a line of atoms along x.", "in_r²SCAN+rVV10": {"single_domain": {"lattice_Å": {"a": 3.679, "c": 5.501}, "tensile_stress_GPa": {"a": 9.0, "c": 0.0}}, "expansion_across_the_wall_pm": 6, "offset_of_A's_cation_lattice_from_B's_along_x_and_y_pm": [58, 0], "rows_across_the_wall": {"columns": "element, height above the wall (Å), shift along x (Å) from the middle of its three anions in the basal plane and the two along c", "rows": ["In -5.3 -0.567", "In -4.2 -0.571", "In -2.1 -0.558", "In -1.1 -0.428", "In 1.1 0.428", "In 2.1 0.558", "In 4.2 0.571", "In 5.3 0.567", "In 7.4 0.568"]}, "bonds_and_charges": {"about": "An ion's neighbours are the counter-ions within 1.27 times the mean of its three shortest bonds.", "in_a_domain": {"In": {"ions_by_number_of_neighbours": {"4": 2}, "shortest_mean_longest_bond_Å": [2.183, 2.195, 2.199], "least_and_most_Bader_charge": [1.54, 1.54]}, "N": {"least_and_most_Bader_charge": [-1.54, -1.54]}}, "within_2.9_Å_of_the_wall": {"In": {"ions_by_number_of_neighbours": {"4": 4}, "shortest_mean_longest_bond_Å": [2.183, 2.196, 2.227], "least_and_most_Bader_charge": [1.54, 1.55]}, "N": {"least_and_most_Bader_charge": [-1.55, -1.54]}}, "the_same_at_the_top_of_the_step": {"In": {"ions_by_number_of_neighbours": {"4": 3}, "shortest_mean_longest_bond_Å": [2.161, 2.225, 2.626], "least_and_most_Bader_charge": [1.53, 1.55]}, "N": {"least_and_most_Bader_charge": [-1.56, -1.54]}}}, "step": {"wall's_area_in_the_cell_Å2": 20.2, "images'_energies_meV": [0, 80, 221, 264, 237, 254, 264, 125, 0], "share_of_the_step's_dipole_by_formal_charges": [0.0, 0.11, 0.23, 0.34, 0.46, 0.6, 0.67, 0.86, 1.0], "furthest_move": "N, by 0.55 Å", "order": "The cell's 2 moving rows go one after another."}}, "in_r²SCAN": {"lattice_Å": {"a": 3.689, "c": 5.527}, "tensile_stress_GPa": {"a": 9.0, "c": 0.0}}, "in_PBEsol": {"lattice_Å": {"a": 3.679, "c": 5.519}, "tensile_stress_GPa": {"a": 8.7, "c": 0.0}}, "band_edges": {"about": "On the k-mesh, with the potentials lined up in the middles of the domains.", "r²SCAN+rVV10": {"gap_of_a_single_domain_eV": 0.126, "gap_of_the_cell_with_walls_eV": 0.047, "shifts_of_its_valence_and_conduction_edges_eV": [0.05, -0.03]}, "HSE06": {"gap_of_a_single_domain_eV": 0.497, "gap_of_the_cell_with_walls_eV": 0.503, "shifts_of_its_valence_and_conduction_edges_eV": [0.0, 0.0]}}, "structure_in_r²SCAN+rVV10": {"about": "The atoms within 5.5 Å of the plane where the domains were joined, in Å.", "cell": [[5.501, 0.0, 0.0], [0.0, 3.679, 0.0], [0.001, 1.84, 28.796]], "atoms": ["In -0.291 1.840 -5.331", "N 3.027 1.840 -5.335", "In 2.456 0.000 -4.277", "N 0.276 0.001 -4.270", "In -0.287 0.001 -2.139", "N 3.031 0.000 -2.152", "In 2.486 1.840 -1.102", "N 0.259 1.840 -1.093", "In 0.260 1.839 1.116", "N 2.487 1.840 1.106", "In 3.033 3.680 2.152", "N -0.285 3.679 2.165", "In 0.289 3.680 4.291", "N 2.470 3.680 4.284", "In 3.037 1.840 5.345", "N -0.281 1.840 5.348"]}, "notes_on_the_results": {"doubts": ["In r²SCAN+rVV10 the filled and empty levels of one structure lie only 0.05 eV apart, so its charges may not be where they are named.", "In LDA the filled and empty levels of one structure lie only 0.06 eV apart, so its charges may not be where they are named.", "In r²SCAN the filled and empty levels of one structure lie only 0.05 eV apart, so its charges may not be where they are named.", "In PBEsol the filled and empty levels of one structure lie only 0.07 eV apart, so its charges may not be where they are named."]}, "run_times": ["r²SCAN+rVV10 relaxation of the unit cell in our DFT code, with starts or steps proposed by the learned potential PET-MAD, and its Berry phases, 2 runs (4 atoms): 31 to 46 s each on 8 vCPUs (AMD EPYC).", "r²SCAN+rVV10 relaxations and elastic bands of a clean wall in our DFT code, with starts or steps proposed by the learned potential PET-MAD (36 atoms): 246 s on 16 vCPUs (AMD EPYC).", "r²SCAN+rVV10 single points in our DFT code, with a search for lower electronic states (36 atoms): 170 s on 16 vCPUs (AMD EPYC).", "LDA relaxation of the unit cell in our DFT code, with starts or steps proposed by the learned potential PET-MAD (4 atoms): 38 s on 8 vCPUs (AMD EPYC).", "LDA relaxation of the unit cell in our DFT code, with starts or steps proposed by the learned potential PET-MAD, and its Berry phases (4 atoms): 77 s on 8 vCPUs (AMD EPYC).", "LDA single points in our DFT code, with a search for lower electronic states (36 atoms): 17 s on 16 vCPUs (AMD EPYC).", "HSE06 relaxation of the unit cell in our DFT code, with starts or steps proposed by the learned potential PET-MAD, 2 runs (4 atoms): 29 to 51 s each on 8 vCPUs (AMD EPYC).", "HSE06 single points in our DFT code, with a search for lower electronic states (36 atoms): 23 s on one H200.", "r²SCAN relaxation of the unit cell in our DFT code, with starts or steps proposed by the learned potential PET-MAD, and its Berry phases, 2 runs (4 atoms): 30 to 49 s each on 8 vCPUs (AMD EPYC).", "r²SCAN relaxations and elastic bands of a clean wall in our DFT code, with starts or steps proposed by the learned potential PET-MAD (36 atoms): 148 s on 16 vCPUs (AMD EPYC).", "r²SCAN single points in our DFT code, with a search for lower electronic states (36 atoms): 33 s on 16 vCPUs (AMD EPYC).", "PBEsol relaxation of the unit cell in our DFT code, with starts or steps proposed by the learned potential PET-MAD (4 atoms): 35 s on 8 vCPUs (AMD EPYC).", "PBEsol relaxation of the unit cell in our DFT code, with starts or steps proposed by the learned potential PET-MAD, and its Berry phases (4 atoms): 41 s on 8 vCPUs (AMD EPYC).", "PBEsol relaxations and elastic bands of a clean wall in our DFT code, with starts or steps proposed by the learned potential PET-MAD (36 atoms): 274 s on 16 vCPUs (AMD EPYC).", "PBEsol single points in our DFT code, with a search for lower electronic states (36 atoms): 20 s on 16 vCPUs (AMD EPYC)."]}